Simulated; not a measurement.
{"property": "adsorption energy", "adsorbate": "Pt(MeCp)Me3", "adsorbate_name": "trimethyl(methylcyclopentadienyl)platinum", "adsorbate_formula": "C9H16Pt", "surface": "bare Pd(111)", "series": ["Adsorption of Pt(MeCp)Me3 on the close-packed faces of bare metals, changing the metal"], "definition": "The energy of the slab with one adsorbate, less those of the relaxed clean slab and the free adsorbate, so that a negative one means binding. It has no zero-point, thermal or spin–orbit term.", "method": "Plane-wave PAW DFT, with a dipole correction and Gaussian smearing of 0.2 eV, extrapolated to none. r²SCAN+rVV10 relaxed the slabs at a cutoff of 570 eV with a shifted 2×2 mesh, and their energies are single points with a shifted 3×3 mesh. rev-vdW-DF2 and vdW-DF2 each relaxed the lowest structure and its references again, with no search of its own (so a looser form may be lower in it) and with the slab scaled to its own lattice, at 510 eV (570 for vdW-DF2). The free adsorbate is in a box, at Γ with 0.01 eV of smearing, relaxed from a conformer that the learned potential OrbMol chose. The DFT code's cutoffs are the middle of a smooth edge, and its single points have its search for lower electronic states. The slab's runs have no spin, though r²SCAN+rVV10 would lower the clean one's free energy at this smearing by 0.43 eV by making it magnetic, which is probably an artefact.", "slab": "The slab was cut from the bulk crystal, with 4 atomic layers. The lowest 2 are held at the bulk's places. Its cell has 64 Pd, and one adsorbate on one side, which is 0.95 per nm².", "search": "The learned potential PET-MAD with D3 and another learned potential proposed poses from 240 starts and 48 further moves. DFT took a few steps in 14 trials, and went on to relax 4. The search was for the whole molecule, and didn't look for its reactions, whose products may lie much lower. A further search with PET-MAD, from 80 more starts, let the molecule's ligands slip on its metal, and DFT's trials include its best whole poses. Starts were put in contact, so a barrier may lie between the gas and a structure here.", "known_errors": "Against 16 measured energies of NH₃ and small organic molecules on Cu, Ag, Au and Pt, r²SCAN+rVV10 failed our check. It missed them by 0.22 eV on average (31% of their mean), always binding too strongly, and changes between like cases by 0.22 eV (42%). The other methods' errors in the energies were 11% in rev-vdW-DF2, 34% in vdW-DF2 and 55% in RPBE (4 cases). None of those adsorbates had Pt. Against the RPA on its own structures, on Cu, Ru, Mo and TiN, r²SCAN+rVV10 bound molecules more strongly by 0.42 eV on average (44%, in 38 cases), and atoms and radicals by 0.45 eV (12%, in 17). rev-vdW-DF2 did so by 21% and 13%. In 70 random cases, two searches that were at least as thorough as this one differed by over 0.05 eV in five (by up to 1.2 eV, or about 50%), and in a sixth only one of them found a minimum with the molecule whole. So a lower structure is missed in a few per cent or more. In 25 cases, 1.3 to 2 times the area moved the energy by 0.02 eV on average (1%), and 0.19 at most. On ten metallic faces two more held layers moved CO's and O's energies by 0.06 eV on average (2%), and by 0.13 at most.", "adsorption_energy_eV": {"r²SCAN+rVV10": -1.6, "rev-vdW-DF2": -1.25, "vdW-DF2": -0.82}, "agreement": "The 3 functionals agree on the sign. They span 0.78 eV, or 49% of r²SCAN+rVV10's value.", "log10_of_the_desorption_rate_per_s": {"about": "Only an estimate, which takes the binding energy for the barrier. Its prefactor of 1e16 per second is assumed, and could be off by two or three powers of ten. Each 0.1 eV of error in the energy is about another, and r²SCAN+rVV10 mostly binds too strongly, so the true rate is probably higher, and may lie outside the range. A reaction may come first.", "150 °C": {"r²SCAN+rVV10": -3, "range_over_the_functionals": [-3, 6]}, "300 °C": {"r²SCAN+rVV10": 2, "range_over_the_functionals": [2, 9]}}, "in_r²SCAN+rVV10": {"geometry": {"about": "A bond here is a distance within 0.4 Å of the sum of two covalent radii, or 0.3 Å with H.", "binding": "3 of its C are each bonded to 1 Pd of the surface.", "bonds_to_the_surface": {"adsorbate C (which had bonds to 2 C, 1 H and 1 Pt) to surface Pd": {"ang": [2.23, 2.29, 2.36], "bond_index_ICOBI": [0.26, 0.24, 0.18]}}, "height_of_its_lowest_C_over_the_outermost_Pd_ang": 2.1, "its_most_changed_bonds_free_and_adsorbed_ang": {"Pt–C": [[2.328, 2.462], [2.325, 2.444], [2.327, 2.436], [2.056, 2.042]], "C–C": [[1.413, 1.459], [1.431, 1.456], [1.428, 1.45], [1.434, 1.455]], "C–H": [[1.079, 1.098], [1.093, 1.104], [1.079, 1.086], [1.079, 1.084]]}, "largest_move_in_the_slab_but_for_H_ang": {"Pd": 0.09}, "shortest_distance_to_its_periodic_images_ang": 5.47}, "parts_of_the_energy_eV": {"straining_the_slab": 0.06, "straining_the_adsorbate": 0.45, "between_its_periodic_images_without_the_slab": -0.01, "joining_the_two_in_those_shapes": -2.1}, "rVV10's_term_within_the_whole_eV": -0.78, "bader_charges_e": {"net_on_the_adsorbate's_atoms": 0.16, "at_its_closest_bonds_before_and_after": {"adsorbate C (which had bonds to 2 C, 1 H and 1 Pt)": [-0.1, -0.13], "surface Pd": [-0.03, 0.06]}}, "dipole_of_the_free_adsorbate_debye": 1.8, "work_function_clean_and_covered_eV": [5.33, 4.01], "d_band_centre_of_the_clean_site_from_the_fermi_level_eV": {"Pd": -1.82}, "other_relaxed_structures": [{"binding": "2 of its C are each bonded to 1 Pd of the surface.", "closest_bonds": ["adsorbate C (which had bonds to 2 C, 1 H and 1 Pt) to surface Pd, 2.23 Å", "adsorbate C (which had bonds to 2 C, 1 H and 1 Pt) to surface Pd, 2.24 Å"], "energy_from_the_same_zero_eV": -1.59}, {"binding": "4 of its C are each bonded to 1 Pd of the surface.", "closest_bonds": ["adsorbate C (which had bonds to 2 C, 1 H and 1 Pt) to surface Pd, 2.34 Å", "adsorbate C (which had bonds to 2 C, 1 H and 1 Pt) to surface Pd, 2.36 Å"], "energy_from_the_same_zero_eV": -1.57}, {"binding": "Its H is near enough to the surface's Pd for a long or partial bond.", "closest_bonds": ["adsorbate H (which had bonds to 1 C) to surface Pd, 2.05 Å"], "energy_from_the_same_zero_eV": -1.3}], "structure": {"about": "In Å, from the slab's nearest atom, with z along the outward normal.", "cell_ang": [[11.004, 0.0, 0.0], [-5.502, 9.529, 0.0], [0.0, 0.0, 28.0]], "adsorbate": ["Pt 0.08 1.78 4.37", "C -1.17 1.83 2.28", "C -0.75 3.16 2.68", "C -1.64 4.30 3.02", "C 0.67 3.20 2.62", "C 1.17 1.91 2.17", "C 0.01 1.02 2.05", "H -2.17 1.44 2.42", "H -1.13 5.03 3.65", "H -2.54 3.95 3.53", "H -1.96 4.83 2.11", "H 1.28 4.08 2.79", "H 2.18 1.56 2.33", "H 0.05 -0.07 2.17", "C -1.10 2.55 5.85", "H -1.02 3.64 5.80", "H -0.78 2.20 6.83", "H -2.12 2.23 5.66", "C 1.66 2.06 5.64", "H 1.78 3.13 5.81", "H 2.55 1.66 5.14", "H 1.51 1.55 6.59", "C -0.14 -0.05 5.29", "H 0.73 -0.66 5.05", "H -0.24 0.03 6.37", "H -1.04 -0.51 4.88"], "nearest_atoms_of_the_slab": ["Pd 0.00 0.00 0.00", "Pd 1.43 2.37 0.01", "Pd -2.76 4.76 -0.07", "Pd -1.43 2.36 0.00", "Pd 0.01 4.75 -0.08", "Pd 2.78 -0.04 -0.08", "Pd -2.78 -0.04 -0.08", "Pd 4.16 2.36 -0.06", "Pd -1.37 7.13 -0.06", "Pd 2.77 4.76 -0.07", "Pd -4.15 2.37 -0.06", "Pd 1.38 -2.40 -0.06", "Pd -1.37 -2.40 -0.06"]}}, "as_the_other_functionals_relaxed_it": {"rev-vdW-DF2": {"lattice_longer_by_percent": 0.6, "bond_from_its_C_to_Pd_ang": 2.25}, "vdW-DF2": {"lattice_longer_by_percent": 5.1, "binding": "Its C is near enough to the surface's Pd for a long or partial bond.", "distance_from_its_C_to_Pd_ang": 2.68}}, "orbital_levels_from_the_vacuum_eV": {"about": "An empty level within 1.2 eV of the vacuum is left out.", "r²SCAN+rVV10": {"free_adsorbate": {"highest_filled": -5.28}}}, "runs_below": "They are those on the slab with its adsorbate, and any that ran out of memory. The references' had like inputs, and are left out with their warnings. The first steps were stopped after six on purpose, which the DFT code can call a failure.", "run_times": ["relaxations with a learned potential, and not DFT (90 atoms): 37 s on one shared H100.", "search for poses with the learned potential PET-MAD-S 1.6.0 and D3, 2 runs (90 atoms): 1,031 to 1,443 s each on 16 vCPUs (AMD EPYC, Intel Xeon).", "r²SCAN+rVV10 first steps from several poses in the DFT code, 4 runs (90 atoms): 798 to 3,261 s each on 8 vCPUs (Intel Xeon).", "r²SCAN+rVV10 relaxation, 6 runs (90 atoms): 886 to 2,041 s each on 8 vCPUs (AMD EPYC, Intel Xeon).", "run in the DFT code that needed more memory: 957 s on 8 vCPUs (Intel Xeon).", "r²SCAN+rVV10 single point (90 atoms): 640 s on 16 vCPUs (Intel Xeon).", "r²SCAN+rVV10 single point, 3 runs (90 atoms): 814 to 1,024 s each on 8 vCPUs (Intel Xeon).", "rev-vdW-DF2 relaxation (90 atoms): 1,014 s on 8 vCPUs (Intel Xeon).", "rev-vdW-DF2 single point (90 atoms): 176 s on 8 vCPUs (Intel Xeon).", "vdW-DF2 relaxation (90 atoms): 579 s on 8 vCPUs (AMD EPYC).", "vdW-DF2 single point (90 atoms): 313 s on 16 vCPUs (Intel Xeon)."]}